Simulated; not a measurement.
{"formula": "Cs2RbNpO5", "space_group": "Immm", "property": "electric field gradients and quadrupole couplings", "method": {"name": "r²SCAN", "program": "dft", "known_error": "In our tests on 74 crystals, 83 quadrupole couplings of various elements lay typically 10% from the measured ones, and within 25% four times in five, though small ones can be far off."}, "notes": ["The gradients are for atoms at rest. Vzz is the tensor's principal value of largest size. A coupling is the size of eQVzz/h, for the isotope's tabulated quadrupole moment Q (Stone, IAEA, INDC(NDS)-0833, 2021). A site's number counts its element's sites in the structure's order. The gradients are calculated with harder PAW data than usual, which can change the gradients at elements other than Np by about a tenth.", "Spin–orbit coupling is left out, which can move the gradients at and beside Np. In our tests it moved some heavy elements' by next to nothing, and Bi's in Bi₂Se₃ by over half.", "The remaining notes are on the crystal's structure and ground state.", "Where empty 5f levels set the gap, that in r²SCAN can be far narrower than a hybrid functional's, and we haven't tested it against measurement.", "With spin–orbit coupling a gap in r²SCAN is usually too narrow, so it needn't be nearer the real one than the gap without."], "values": {"sites": {"Cs": {"Vzz_1e21_V_per_m2": -15.5, "asymmetry": 0.06, "isotope": "133Cs", "quadrupole_coupling_size_MHz": 1.29, "highest_NQR_line_MHz": 0.276}, "Rb": {"Vzz_1e21_V_per_m2": 7.45, "asymmetry": 0.21, "isotope": "87Rb", "quadrupole_coupling_size_MHz": 24.1, "highest_NQR_line_MHz": 12.1}, "Np": {"Vzz_1e21_V_per_m2": -45.1, "asymmetry": 0.08, "Vzz_axis": "along a (towards a neighbouring O)"}, "O1": {"Vzz_1e21_V_per_m2": 3.86, "asymmetry": 0.18, "isotope": "17O", "quadrupole_coupling_size_MHz": 2.39, "highest_NQR_line_MHz": 0.712}, "O2": {"Vzz_1e21_V_per_m2": 3.39, "asymmetry": 0.6, "isotope": "17O", "quadrupole_coupling_size_MHz": 2.1, "highest_NQR_line_MHz": 0.594}}}, "structure": {"cell": {"a": 4.362, "b": 6.491, "c": 13.701}, "sites": [["Cs", "4i", 0, 0, 0.2743], ["Rb", "2b", 0, 0.5, 0.5], ["Np", "2d", 0.5, 0, 0.5], ["O", "2c", 0.5, 0.5, 0], ["O", "8l", 0, 0.289, 0.1012]], "relaxed_in": "r²SCAN", "starting_structure": "a calculated one from the Alexandria database"}, "ground_state": {"method": "r²SCAN", "program": "dft", "energy_above_hull_meV_per_atom": 5, "magnetic_order": "none"}, "run_times": {"this_property": ["r²SCAN single point with electric field gradients (9 atoms, 192 k-points, 800 eV cutoff): 54 s on 4 vCPUs (Intel Xeon)."]}}